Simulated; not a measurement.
{"material": "amorphous C₇₆H₁₄B₁₀ at 1.926 g/cm³", "family": "covalent amorphous films", "design": {"base": "C", "second": "H", "second_percent": 14, "third": "B", "third_percent": 10, "fourth": null, "fourth_percent": 0, "packing": 63}, "nominal_atomic_percent": {"B": 10.0, "C": 76.0, "H": 14.0}, "method": "One cell of this glass, which learned potentials quenched from the melt and DFT then relaxed. One cell's values scatter about the glass's. Springs hindered gas molecules from forming while it was hot, and where there is Si they also hinder any O from bonding to C or H. The density is an input. So fast a quench leaves far more dangling bonds than a real film has, and the composition may really crystallise or unmix. VASP then calculated the cells in r²SCAN+rVV10 at one k-point, without spin. A cell counts as relaxed if no force is over 0.15 eV/Å. A learned potential proposes how the ions follow a strain or a field, and directions in which it slides are pinned. That can leave one cell's modulus a fifth too high. The moduli are Voigt's averages, an upper bound. Neighbours are counted within 0.4 Å of the sum of their covalent radii but not across four-membered rings, and their means are over the atoms other than hydrogen. The mean bond length averages each kind of bond's median, and leaves out bonds to hydrogen. The formation energy is from the elements' crystals and molecules, whose runs had their own cutoff and k-meshes, with no correction. The electrons' responses are plain r²SCAN's. The spectrum is of independent electrons on a finer mesh, with the empty bands raised by HSE06's shift. The index is at 633 nm, from ε∞ in a finite field, with that spectrum's dispersion. A defect's absorption can pull a cell's index below √ε∞.", "check_against_measurements": {"summary": "Against measurements on deposited films, at their measured densities, this method's mean error, and its root-mean-square error in a change, were: Young's modulus 15% high and 31% (9 cases, and 4 with no value); index 31% high and 76% (10 cases, and 7 with no value); dielectric constant κ 4% low and 23% (13 cases, and 1 with no value). Over amorphous materials of all sorts, they were 1% high and 2% for 50 bond lengths, and 1% high and 13% for 53 coordination numbers. The index did no better than predicting no change. No formation energy or thermal conductivity was compared.", "properties": {"Young's modulus": {"bar": "missed, with an error in a change of 31%, against a bar of 22% and 143% for predicting no change", "least_change_taken_as_resolved": "37%"}, "dielectric constant κ": {"bar": "missed, with an error in a change of 23%, against a bar of 15% and 40% for predicting no change", "least_change_taken_as_resolved": "27%"}, "mean bond length": {"bar": "missed, with an error in a change of 2.7% among films, against a bar of 2% and 22% for predicting no change", "least_change_taken_as_resolved": "4%"}, "mean coordination number": {"bar": "missed, with an error in a change of 13% (15% among films), against a bar of 10% and 69% for predicting no change", "least_change_taken_as_resolved": "17%"}}, "failed": {"refractive index": "an error in a change of 76%, against a bar of 3.5% and 18% for predicting no change"}}, "atoms_in_the_cell": {"B": 11, "C": 83, "H": 15}, "density_g_per_cm3": 1.926, "youngs_modulus_gpa": 197.86, "mean_coordination": 3.202, "mean_bond_length_angstrom": 1.474, "formation_energy_ev_per_atom": 0.37, "pressure_gpa": 0.49, "bulk_modulus_gpa": 119.666, "shear_modulus_gpa": 80.797, "hse06_gap_between_levels_at_gamma_ev": 0.447, "failures": ["It gave no response to a field. The electrons didn't reach self-consistency."], "structure_from_the_learned_potential": {"cubic_cell_side_angstrom": 9.916, "positions_angstrom": {"B": [[5.37, 1.394, 9.81], [5.616, 6.026, 6.381], [8.75, 6.204, 5.219], [6.561, 2.111, 2.123], [1.293, 4.158, 4.568], [1.489, 3.34, 9.002], [3.312, 3.474, 1.164], [2.67, 4.336, 6.719], [2.84, 4.873, 2.201], [5.305, 9.616, 5.001], [1.754, 9.517, 3.702]], "C": [[7.145, 2.196, 3.532], [4.017, 4.934, 3.136], [4.842, 4.807, 9.8], [2.07, 7.815, 6.146], [0.397, 5.529, 2.344], [3.253, 7.83, 9.186], [8.974, 7.866, 7.114], [3.706, 4.434, 9.005], [3.826, 9.71, 5.316], [5.67, 7.138, 8.917], [5.291, 5.122, 7.553], [0.833, 8.048, 8.9], [8.953, 2.077, 1.929], [2.272, 9.042, 7.139], [5.374, 9.356, 2.988], [7.892, 6.601, 9.57], [4.101, 1.337, 2.381], [0.066, 3.552, 5.415], [2.683, 4.605, 5.202], [2.729, 3.746, 9.713], [4.127, 1.068, 8.894], [7.743, 2.593, 1.205], [5.128, 5.658, 5.004], [9.864, 9.828, 2.403], [5.924, 0.976, 5.505], [4.395, 0.688, 7.467], [8.078, 8.625, 3.143], [9.234, 2.348, 4.793], [8.766, 0.588, 1.946], [9.039, 5.857, 1.716], [3.874, 4.656, 7.668], [7.559, 7.535, 7.294], [0.385, 2.319, 1.23], [9.038, 2.747, 7.669], [9.566, 8.508, 8.193], [3.158, 9.678, 4.148], [6.506, 5.304, 2.893], [5.247, 4.824, 2.397], [3.517, 9.83, 6.711], [7.6, 9.73, 2.217], [0.215, 3.354, 6.895], [7.328, 6.768, 4.839], [0.682, 8.475, 4.137], [6.931, 1.719, 4.818], [1.583, 1.67, 1.895], [1.701, 6.723, 0.791], [3.958, 9.796, 2.877], [5.411, 1.304, 1.48], [1.639, 5.803, 1.853], [6.286, 5.853, 4.19], [0.799, 7.812, 5.357], [7.183, 8.029, 4.013], [5.895, 8.605, 4.033], [6.221, 0.075, 2.045], [2.141, 8.374, 8.498], [9.5, 8.722, 3.25], [8.575, 2.692, 3.43], [1.404, 3.694, 7.499], [3.9, 5.069, 4.534], [6.628, 1.872, 9.043], [0.523, 7.171, 0.105], [0.298, 4.624, 3.426], [9.565, 7.253, 5.98], [6.878, 6.9, 6.295], [4.662, 8.009, 8.867], [6.685, 1.811, 7.632], [1.214, 0.455, 2.56], [9.217, 4.786, 4.755], [7.078, 7.637, 8.743], [8.026, 2.081, 5.617], [0.324, 2.775, 9.83], [5.636, 1.207, 6.861], [7.18, 5.461, 9.453], [8.001, 5.17, 2.487], [4.743, 4.297, 1.137], [2.978, 7.096, 0.397], [9.02, 2.621, 9.07], [2.922, 2.122, 1.834], [9.121, 6.638, 0.483], [5.773, 5.621, 8.982], [8.755, 4.223, 3.433], [7.787, 2.291, 9.702], [7.907, 2.218, 6.977]], "H": [[5.902, 4.233, 7.293], [7.163, 8.659, 9.113], [4.404, 1.913, 3.27], [3.635, 2.061, 8.847], [4.995, 9.008, 8.645], [2.066, 6.91, 6.75], [9.871, 1.455, 4.761], [2.919, 7.733, 5.475], [3.809, 6.76, 1.005], [3.356, 0.445, 9.34], [7.523, 4.504, 9.777], [8.905, 9.07, 8.841], [7.738, 3.698, 1.327], [3.478, 9.219, 2.068], [1.4, 9.705, 7.032]]}}, "structure_relaxed_by_dft": {"cubic_cell_side_angstrom": 9.916, "positions_angstrom": {"B": [[5.347, 1.43, 9.798], [5.592, 6.083, 6.378], [8.725, 6.206, 5.137], [6.568, 2.124, 2.125], [1.27, 4.198, 4.593], [1.451, 3.43, 9.028], [3.34, 3.432, 1.143], [2.641, 4.367, 6.737], [2.881, 4.861, 2.164], [5.308, 9.564, 5.006], [1.771, 9.423, 3.633]], "C": [[7.179, 2.129, 3.537], [4.022, 4.862, 3.157], [4.819, 4.88, 9.826], [2.007, 7.826, 6.203], [0.415, 5.513, 2.32], [3.276, 7.929, 9.255], [9.022, 7.787, 7.125], [3.663, 4.545, 9.057], [3.849, 9.603, 5.299], [5.682, 7.206, 8.948], [5.254, 5.19, 7.566], [0.863, 8.072, 8.936], [8.957, 2.055, 1.92], [2.244, 9.076, 7.156], [5.364, 9.273, 2.901], [7.896, 6.631, 9.576], [4.093, 1.298, 2.369], [0.065, 3.559, 5.427], [2.67, 4.609, 5.23], [2.69, 3.814, 9.747], [4.109, 1.118, 8.858], [7.729, 2.606, 1.221], [5.13, 5.643, 5.006], [9.866, 9.802, 2.366], [5.979, 0.898, 5.512], [4.404, 0.642, 7.45], [8.074, 8.574, 3.08], [9.261, 2.351, 4.806], [8.762, 0.569, 1.937], [9.067, 5.85, 1.694], [3.833, 4.728, 7.709], [7.571, 7.541, 7.279], [0.384, 2.33, 1.241], [9.039, 2.768, 7.681], [9.586, 8.439, 8.199], [3.156, 9.593, 4.126], [6.519, 5.236, 2.911], [5.268, 4.757, 2.415], [3.508, 9.799, 6.702], [7.604, 9.699, 2.196], [0.206, 3.38, 6.909], [7.312, 6.752, 4.819], [0.699, 8.373, 4.052], [6.988, 1.637, 4.839], [1.58, 1.661, 1.862], [1.725, 6.752, 0.816], [3.947, 9.754, 2.838], [5.415, 1.279, 1.477], [1.664, 5.78, 1.832], [6.292, 5.804, 4.205], [0.788, 7.778, 5.327], [7.174, 7.988, 3.95], [5.896, 8.59, 3.987], [6.212, 0.029, 1.999], [2.159, 8.434, 8.534], [9.514, 8.645, 3.177], [8.59, 2.651, 3.43], [1.389, 3.749, 7.518], [3.904, 5.042, 4.541], [6.612, 1.91, 9.041], [0.548, 7.205, 0.133], [0.313, 4.626, 3.426], [9.563, 7.228, 5.92], [6.835, 6.97, 6.286], [4.694, 8.104, 8.954], [6.692, 1.802, 7.635], [1.225, 0.417, 2.507], [9.175, 4.765, 4.75], [7.098, 7.671, 8.737], [8.059, 2.058, 5.628], [0.304, 2.84, 9.852], [5.678, 1.143, 6.858], [7.161, 5.5, 9.467], [8.012, 5.095, 2.449], [4.758, 4.279, 1.135], [3.002, 7.176, 0.455], [8.995, 2.681, 9.09], [2.934, 2.089, 1.801], [9.138, 6.646, 0.486], [5.75, 5.685, 8.996], [8.767, 4.201, 3.43], [7.761, 2.351, 9.709], [7.92, 2.218, 6.99]], "H": [[5.852, 4.29, 7.3], [7.19, 8.708, 9.077], [4.367, 1.874, 3.278], [3.67, 2.127, 8.732], [5.044, 9.103, 8.756], [1.947, 6.943, 6.839], [9.913, 1.462, 4.77], [2.883, 7.661, 5.575], [3.834, 6.86, 1.076], [3.299, 0.548, 9.321], [7.494, 4.534, 9.789], [8.895, 8.988, 8.829], [7.766, 3.752, 1.437], [3.476, 9.19, 2.014], [1.38, 9.755, 7.056]]}}, "run_times": ["melt and quenches on learned NEPs in LAMMPS, and an anneal on PET-MAD-S 1.6, 6 runs (108 to 109 atoms): 5,955 to 7,376 s each on 4 vCPUs (AMD EPYC).", "r²SCAN+rVV10 relaxation in VASP, 4 runs (108 to 109 atoms): 266 to 1,025 s each on 16 vCPUs (AMD EPYC, Intel Xeon).", "r²SCAN response to a field in VASP, with no result, 3 runs: 45 to 2,729 s each on 16 vCPUs (AMD EPYC, Intel Xeon).", "r²SCAN+rVV10 elastic constants in VASP, 4 runs (108 to 109 atoms): 661 to 1,238 s each on 16 vCPUs (AMD EPYC, Intel Xeon).", "HSE06 levels in VASP, 4 runs (108 to 109 atoms): 61 to 91 s each on 16 vCPUs (AMD EPYC).", "r²SCAN optical spectrum in VASP, 4 runs (108 to 109 atoms): 264 to 448 s each on 16 vCPUs (AMD EPYC).", "r²SCAN response to a field in VASP (108 atoms): 2,246 s on 16 vCPUs (AMD EPYC).", "a step, with no result, 2 runs: 318 to 6,767 s each on 16 vCPUs (AMD EPYC, Intel Xeon)."]}